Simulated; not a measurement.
{"material": "amorphous In₆₅W₁₈Ge₁₁Si₆ oxide", "nominal_atomic_percent": {"Ge": 3.85, "In": 22.77, "O": 64.97, "Si": 2.1, "W": 6.3}, "how_its_cells_were_made": "The learned potential PET-MAD-S 1.6 cooled 6 melts of about 98 atoms (starting temperature 3000 to 3600 K) at 66 to 78 K/ps, with its pressure corrected to DFT's, to 45% of their starting temperature, and then to 300 K in a few ps. VASP, in r²SCAN+rVV10 without spin, then relaxed each glass's atoms and volume at 0 K. Springs kept the hot anions from pairing. So fast a quench leaves more disorder than a real glass has, and the composition may really crystallise or unmix.", "cells": 6, "density": {"method": "The volume that VASP's r²SCAN+rVV10 gave after the learned potential's quench.", "known_error": "It was 4% from the measured density (root mean square) in 45 oxide glasses and dense films.", "g_per_cm3": 6.3}, "thermal_conductivity": {"method": "Calculated by the harmonic theory of Allen and Feldman, in r²SCAN+rVV10 without spin, by our plane-wave PAW DFT code. That relaxed each cell's atoms again at its volume, to 0.003 eV/Å, and found its force constants by perturbation theory, at 500 eV and Γ. They were interpolated to 4×4×4 wavevectors, with the long-ranged forces of the Born charges. A mode's diffusivity sums its couplings to the others by the heat flux, and we gave that sum's delta function a Gaussian's standard deviation of 1 to 1.1 meV, which is four spacings of the lower half of the modes. The modes have Bose–Einstein statistics, and the structure is frozen at every temperature. Anharmonicity, the long free paths of sound waves, any electrons' heat and a film's interfaces are left out.", "known_error": "It usually reads low, and it failed its check on films. For about 55 bulk oxide glasses at room temperature, it gave a median 0.8 of the measured value, and 0.65 to 1.1 for eight in ten. About a quarter of those were measured as diffusivities, which we multiplied by our own heat capacities. For 19 oxide and nitride films the median was 0.8 too, but that range was 0.5 to 1.6, and it predicted the changes between one laboratory's films no better than assuming none. In–Zn and In–Ga–Zn oxides read 0.45 to 0.75, and no oxide of Hf or Zr could be checked. Other temperatures are nearly unchecked, and the cold values can be much lower still, as Si₃N₄'s was at 100 K.", "numerical_tests": "In tests on three to fourteen oxide cells each, other k-points, a higher cutoff or HSE06 moved the value at 300 K by under 2%. Twice the atoms moved Al₂O₃'s by 2%, and SiO₂'s by −1 ± 8%. VASP's force constants, with our own sum, agreed within 3% in two cells.", "cautions": ["Some of these results are doubtful; see the notes after them."], "at_300_k_w_per_m_k": 0.62, "its_standard_error_over_the_cells": 0.02, "by_cell_at_300_k_w_per_m_k": {"1": 0.605, "2": 0.655, "3": 0.548, "4": 0.664, "5": 0.617, "6": 0.63}, "thermal_diffusivity_at_300_k_mm2_per_s": 0.271, "by_temperature_w_per_m_k": {"100 K": 0.373, "150 K": 0.475, "200 K": 0.541, "250 K": 0.587, "300 K": 0.62, "400 K": 0.661, "500 K": 0.684, "600 K": 0.698}, "notes_on_the_results": {"cautions": ["In cell 4, some interpolated modes away from Γ are imaginary, and are left out."]}}, "minimum_thermal_conductivity": {"method": "Cahill and Pohl's formula, for comparison, with the speeds of sound from Voigt's averages of VASP's r²SCAN+rVV10 elastic constants. For those a learned potential proposed how the ions follow a strain.", "known_error": "For about 75 oxides and nitrides, the value at 300 K was a median 1.0 times the measured one, and 0.7 to 1.6 for eight in ten. Such cells' Young's moduli average about a fifth under the measured ones, so the speeds are probably a tenth low.", "longitudinal_and_transverse_speeds_km_per_s": [4.29, 2.14], "at_300_k_w_per_m_k": 0.77, "at_high_temperature_w_per_m_k": 0.83}, "thermodynamics": {"method": "Our harmonic sums over the same r²SCAN+rVV10 modes of our DFT code, at constant volume.", "known_error": "They weren't checked against measurements. They leave out anharmonicity, expansion, the glass transition and the configurational entropy.", "heat_capacity_j_per_g_k": {"100 K": 0.167, "150 K": 0.238, "200 K": 0.292, "250 K": 0.333, "300 K": 0.363, "400 K": 0.404, "500 K": 0.428, "600 K": 0.443}, "vibrational_entropy_at_300_k_j_per_k_and_mole_of_atoms": 21.5, "zero_point_energy_mev_per_atom": 69.0}, "vibrations": {"method": "Our sums over the same harmonic r²SCAN+rVV10 modes and Allen–Feldman diffusivities of our DFT code, with the cells pooled. A participation ratio is 1 where all atoms share a mode's energy equally.", "known_error": "They weren't checked against measurements. In four cells of various glasses, VASP's wavenumbers agreed within about 5 cm⁻¹ (root mean square). So small a cell describes the lowest band poorly, and overstates a localised mode's participation ratio.", "columns": ["per cent of the modes", "their mean diffusivity in mm²/s", "per cent of the conductivity at 300 K", "their mean participation ratio at Γ", "per cent of the infrared intensity at Γ, by the Born charges of every cell"], "by_wavenumber_per_cm": {"0 to 100": [12.4, 0.482, 29.1, 0.26, 1.5], "100 to 200": [19.8, 0.337, 31.5, 0.34, 5.8], "200 to 300": [15.9, 0.227, 15.9, 0.37, 10.9], "300 to 400": [12.7, 0.187, 9.3, 0.28, 11.9], "400 to 500": [11.3, 0.166, 6.4, 0.21, 15.5], "500 to 600": [8.7, 0.155, 3.9, 0.16, 12.9], "600 to 700": [5.8, 0.125, 1.7, 0.09, 9.8], "700 to 800": [4.6, 0.11, 0.9, 0.08, 12.1], "800 to 900": [5.0, 0.153, 1.1, 0.09, 12.7], "900 to 1000": [3.4, 0.07, 0.3, 0.06, 5.7], "1000 to 1100": [0.5, 0.029, 0.0, 0.04, 1.2]}}, "dielectric_response": {"method": "Perturbation theory in r²SCAN+rVV10 by our DFT code, on a shifted 2×2×2 mesh, with the ions' part from the harmonic modes at Γ. One soft mode can dominate that part in a cell, so these are medians over every cell.", "known_error": "These weren't themselves checked against measurements. In 356 oxide cells both constants were a median 2% above those of a method in VASP, whose static constant erred by about 25% against measured oxides. That one was 1.6 to 1.8 times too high for five of nine films with much La or Zr, and only 0.4 to 0.6 of the four highest measured constants, those of Nb₂O₅, SrTa₂O₆, LaLuO₃ and a bismuth borate.", "electronic_dielectric_constant": 3.9, "static_dielectric_constant": 14.5, "mean_born_charges_e": {"Ge": 3.55, "In": 3.38, "O": -2.01, "Si": 3.32, "W": 5.21}}, "run_times": ["r²SCAN+rVV10 relaxation, perturbation theory with a field and Allen–Feldman sums in our DFT code, 6 runs (97 to 103 atoms): 530 to 667 s each on 16 vCPUs (AMD EPYC)."]}